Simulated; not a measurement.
{"fragment": "Mo(C6H6)", "formula": "MoC6H6", "covered_by": "Si*, 12 in the cell, or 9.7 a nm²", "abbreviations": {"C6H6": "benzene, C6H6"}, "face": "tetragonal MoSi₂(112)", "about": "Part of a network of reactions for the thermal atomic layer deposition of MoSi2 on itself. The slab was cut from the crystal at rev-vdW-DF2's lattice (a = 3.215, c = 7.867 Å), and is 8.3 Å thick, with its lowest 57% of atoms held and Si outermost. In rev-vdW-DF2 it had the lowest surface energy of 19 endings of 9 low-index faces that aren't polar, each in its smallest cell, at chemical potentials midway between those of the film's equilibria with its two neighbouring solids. In rev-vdW-DF2's tests of this slab with Cl, CO and an adatom, a finer k-mesh than the energies' moved an energy of adsorption by up to 0.02 eV (1.8%), a wider cell (where the site was the same) by 0.03 eV (2.3%), and more held layers by 0.09 eV (7.4%), where the percentages are of those energies' mean size. Its outer atoms shift off their symmetric places, in patterns that lie within 0.02 eV a cell of one another. The film is taken to be this form of the crystal, though it may grow in another, or be amorphous.", "method": "Plane-wave PAW DFT in our DFT code. rev-vdW-DF2 made the structures and vibrations, from starts that learned potentials proposed, and r²SCAN+rVV10, optB88-vdW and RPBE are single points on those structures. optB88-vdW is close kin to rev-vdW-DF2, so their agreement shows little. RPBE has no dispersion, so it binds large fragments too weakly, to the slab and to each other. A star marks what is adsorbed. Energies are electronic, with no zero-point energy unless they say so. PET-MAD ran with D3 dispersion. The slab is Mo24Si60, with its lowest 48 atoms held, in a cell of 1.24 nm² by 27.5 Å, with a dipole correction. Its k-mesh is 2×2 shifted for structures and 3×3 for energies, which are extrapolated from a Gaussian smearing of 0.2 eV. Each energy had a search for lower electronic states. rev-vdW-DF2's also tested for a magnet, and the other methods have spin only where it found one. In a bond or a structure the slab's atoms are marked (s) and the layer's (l), and z is from the slab's highest atom under the layer alone. Atoms count as bonded within 1.22 times the sum of their covalent radii plus 0.1 Å, and hollows of different stacking aren't told apart. Wavenumbers are with the slab held still, so by the reduced mass the stretch of a bond to one of its atoms is too low, by up to about half where that atom is much the lighter. The layer is held still too, so the stretch of a heavy atom's bond to one of its light atoms can be several times too low. The layer serves as the surface. Its atoms stay near their places in the lowest arrangement found in which all touch the slab, and none of the slab's moves by over about 1.8 Å. Each energy is taken against that layer alone. Whatever the equation names is added to the whole layer. Whether such a layer would form, or last at a process's temperature, isn't tested here.", "the_layer_alone_in_rev-vdW-DF2": {"copies_by_their_bonds": {"Si to 1 Mo and 2 Si": 4, "Si to 1 Mo and 5 Si": 3, "Si to 1 Mo and 4 Si": 2, "Si to 1 Mo and 1 Si": 1, "Si to 1 Mo and 3 Si": 1, "Si to 1 Si": 1}, "contacts_of_bonding_length_between_copies": {"Si–Si": 10}, "it_rebuilds_the_face": "It moves atoms of the slab by up to about 1.4 Å."}, "known_errors": ["Against 9 binding energies of H, O and small molecules on Ru, Rh and Ir, derived from measurements, the mean absolute error was 0.33 eV (29% of the mean size) in rev-vdW-DF2, 0.49 (43%) in r²SCAN+rVV10, 0.33 (29%) in optB88-vdW and 0.29 (25%) in RPBE. In rev-vdW-DF2, all of them were too strong. RPBE's error is mostly that of NH₃ and two alkanes, which it binds too weakly or not at all. In rev-vdW-DF2, 7 differences between them of over 0.2 eV (0.61 on average) were 25% off, and 100% had the right sign. So rev-vdW-DF2 missed our pass mark (0.2 eV and 25%, with differences under 50% off and 85% right in sign). Trends between faces are barely tested. No measured case had a halogen, a precursor or a large ligand, or was on Mo or a compound.", "In all 26 whole reactions that were checked against tabulated enthalpies (of metal halides, carbonyls and RuO₄), all four methods put the way from the gaseous precursor to the film too far uphill, by a mean 1.6 to 1.9 eV a molecule (47% to 57% of the mean size). Their spread doesn't show this error, and how it's shared among the steps is unknown.", "That check is of clean faces. Among spectators only two values were checked, water's binding among O on Ru and CO's barrier to burning among O on Rh (with 0.44 of a layer, against the measured 0.5), and the mean absolute error was 0.18 eV (20% of the mean size) in rev-vdW-DF2, 0.33 (37%) in r²SCAN+rVV10, 0.18 (21%) in optB88-vdW and 0.27 (30%) in RPBE. These are too few for a pass.", "A lower arrangement may exist. A fragment that is no step's reactant has seldom had such a start.", "Of 161 random states and tops on covered faces, a search twice as long from another seed found one lower by over 0.1 eV for 29 (18%), by 1.12 eV at most, and only a higher one for 25. It found one for 1 of the 2 that had none.", "In 14 random cases with no spin in the narrower cells, VASP's r²SCAN+rVV10 gave the saddles' heights over their two ends within 0.008 eV of this program's on average (1.0% of their mean size), and 0.04 eV at worst."], "search": "The learned potential PET-MAD relaxed 112 starts, and then 96 changes to the lowest. Another learned potential relaxed the lowest again, with more starts. DFT relaxed 5 of the proposed structures.", "reaction": "Mo(solid) + 6 CH4(g) → Mo(C6H6)* + 9 H2(g)", "its_energy_eV": {"covered": {"rev-vdW-DF2": 4.67, "r²SCAN+rVV10": 5.3, "optB88-vdW": 4.53, "RPBE": 6.51, "range": "1.98 eV, 38% of their mean size (0.77 eV without RPBE)", "signs": "agree"}, "clean": {"rev-vdW-DF2": 4.47, "r²SCAN+rVV10": 5.11, "optB88-vdW": 4.53, "RPBE": 6.07}}, "rise_from_the_clean_face_eV": {"rev-vdW-DF2": 0.2, "r²SCAN+rVV10": 0.18, "optB88-vdW": 0.0, "RPBE": 0.44, "range": "0.44 eV, 215% of their mean size (0.20 eV without RPBE)", "signs": "too near zero to tell"}, "in_rev-vdW-DF2": {"bonded": "Mo to 1 Mo and 4 Si", "bonded_on_the_clean_face": "Mo to 2 Mo and 5 Si", "bonds_to_the_slab_Å": {"Mo1–Si(s)": [2.45, 2.49], "Mo1–Si(l)": [2.47, 2.54], "Mo1–Mo(s)": [3.41]}, "own_bonds_Å": {"Mo1–C2": 2.39, "Mo1–C4": 2.35, "C2–C4": 1.41, "Mo1–C6": 2.31, "C4–C6": 1.44, "Mo1–C8": 2.34, "C6–C8": 1.42, "Mo1–C10": 2.32, "C8–C10": 1.41, "Mo1–C12": 2.32, "C2–C12": 1.42, "C10–C12": 1.43}, "bader_charge_e": 0.31, "bader_charges_e": {"Mo1": 0.53, "C2": -0.07, "C4": -0.1, "C6": -0.12, "C8": -0.08, "C10": -0.1, "C12": -0.12}, "work_function_eV": {"the_layer_alone": 4.56, "with_it": 3.9}, "wavenumbers_cm-1": "46 83 90 148 195 200 322 330 351 405 424 590 592 622 773 839 854 884 931 947 961 980 993 1007 1118 1129 1137 1312 1366 1420 1428 1463 1495 3074 3080 3084 3089 3094 3104", "structure_Å": "Mo1 0.00 0.00 1.10; C2 1.15 0.89 3.00; H3 1.91 1.67 3.03; C4 -0.21 1.23 3.09; H5 -0.50 2.28 3.17; C6 -1.21 0.21 3.04; H7 -2.27 0.48 3.13; C8 -0.82 -1.14 2.97; H9 -1.58 -1.92 2.93; C10 0.54 -1.49 2.80; H11 0.83 -2.53 2.68; C12 1.53 -0.46 2.78; H13 2.59 -0.72 2.65; Mo(s) 0.98 0.40 -2.15; Si(s) -1.48 -1.39 -0.28; Si(s) 1.67 1.53 0.05; Si(l) -1.68 1.67 0.19; Si(l) 1.22 -1.58 -0.35"}, "doubts": ["Some of these results are doubtful; see the notes after them."], "notes_on_the_results": {"doubts": ["Mo(C6H6)* moves an atom of the slab or the layer by 1.34 Å, so it doesn't simply lie on the face as that was cut."]}, "run_times": ["a search for a fragment's layers with the learned potential PET-MAD (113 atoms): 2,237 s on 16 vCPUs (AMD EPYC).", "anneals by molecular dynamics, and relaxations with a learned potential, and not DFT (96 atoms): 104 s on one shared H100.", "relaxations with a learned potential, and not DFT, 2 runs (96 to 109 atoms): 2 to 25 s each on one shared H100.", "rev-vdW-DF2 relaxation of a slab in our DFT code, 10 runs (96 to 109 atoms): 75 to 777 s each on 16 vCPUs (AMD EPYC, Intel Xeon).", "rev-vdW-DF2 single point on a slab in our DFT code, with a search for lower electronic states, 6 runs (96 to 109 atoms): 20 to 478 s each on 16 vCPUs (AMD EPYC, Intel Xeon).", "a search for a fragment's poses with the learned potential PET-MAD (109 atoms): 1,154 s on 16 vCPUs (Intel Xeon).", "r²SCAN+rVV10 single point on a slab in our DFT code, with a search for lower electronic states, 3 runs (96 to 109 atoms): 180 to 569 s each on 16 vCPUs (Intel Xeon).", "optB88-vdW single point on a slab in our DFT code, with a search for lower electronic states, 3 runs (96 to 109 atoms): 54 to 109 s each on 16 vCPUs (AMD EPYC, Intel Xeon).", "RPBE single point on a slab in our DFT code, with a search for lower electronic states, 3 runs (96 to 109 atoms): 34 to 61 s each on 16 vCPUs (AMD EPYC, Intel Xeon).", "rev-vdW-DF2 force constants of an adsorbate by finite differences in our DFT code, 3 runs (109 atoms): 466 to 1,080 s each on 16 vCPUs (Intel Xeon)."]}